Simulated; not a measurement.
{"formula": "Rh6SnSb", "space_group": "Fm-3m", "property": "phonon-limited electrical resistivity", "method": {"name": "Harmonic phonons and their coupling to the electrons by linear response in PBEsol, with spin–orbit coupling, and then the Boltzmann equation, whose result our own script scales to the converged plasma energy", "program": "dft", "known_error": "In our tests on 16 heavy metals it gave 0.6 to 1.3 times the measured resistivities, and typically 0.85 times."}, "notes": ["The mesh of phonons stands for a supercell 11 Å wide. The electrons' smearing of 0.4 eV, with which the phonons were calculated, can hide a weak charge-density wave. For the sums over the Fermi surface, the phonons and their coupling were interpolated onto a much denser mesh.", "The wire is a square one along an edge of the cubic cell, whose walls scatter every electron diffusely. Wires in other directions may differ: in our two tests on cubic metals, they gave up to 7% more in NiAl, and about twice as much in ReO₃.", "In our tests on 19 superconductors, which were without spin–orbit coupling, λ in PBEsol missed the value inferred from experiment by a factor of 1.4 on average.", "It's in PBEsol since we don't run r²SCAN's linear response with spin–orbit coupling."], "caution": "Some of these results are doubtful; see the notes after them.", "structure": {"cell": {"a": 7.85}, "sites": [["Rh", "24d", 0, 0.25, 0.25], ["Sn", "4a", 0, 0, 0], ["Sb", "4b", 0.5, 0.5, 0.5]], "relaxed_in": "r²SCAN", "starting_structure": "a calculated one, made by putting other elements into a structure from the Materials Project or the Crystallography Open Database and relaxing it with the learned potential PET-OMat"}, "values": {"resistivity_300K_microohm_cm": 33, "resistivity_rise_300K_percent_per_K": 0.36, "resistivity_77K_microohm_cm": 5.1, "resistivity_of_8nm_wire_along_best_of_three_axes_300K_microohm_cm": 50, "current_weighted_mean_free_path_300K_nm": 4.2, "drude_lifetime_300K_fs": 10, "electronic_thermal_conductivity_by_wiedemann_franz_300K_W_per_m_K": 22, "plasma_energy_eV": 3.8, "root_mean_square_fermi_speed_1e6_m_per_s": 0.28, "states_of_both_spins_at_fermi_level_per_eV_per_atom": 1.07, "electron_phonon_coupling_lambda": 0.41, "transport_electron_phonon_coupling": 0.43, "phonon_energy_below_which_half_of_the_transport_coupling_lies_meV": 17, "phonon_energy_below_which_half_of_the_resistivity_at_77K_lies_meV": 16}, "ground_state": {"method": "r²SCAN", "program": "dft", "energy_above_hull_meV_per_atom": 33, "magnetic_order": "none"}, "notes_on_the_results": {"notes": ["The values aren't for the structure given, but for the one to which it relaxes again in PBEsol without spin–orbit coupling, where its volume is 1.5% smaller.", "The density of states is averaged over much less than 0.1 eV, and a mean over that range differs from it.", "In μΩ cm, the resistivity is 1207 times the transport coupling, λ_tr, over the square of the plasma energy in eV, times 0.96 for how fully 300 K excites the phonons, and times 0.95 for the rest: the current favours the states that scatter least, and the bands change within kT of the Fermi level. The rise with temperature and the value at 77 K are by Ziman's formula, which at 77 K lay 10 to 80% above the full Boltzmann equation in our tests.", "The mean free path isn't scaled to the converged plasma energy, and its convergence with the mesh for the Fermi surface wasn't checked. With an eighth of the points on the mesh for the Fermi surface, the resistivity comes out 2% lower, and the wire's differs by 1%. The full mesh's density of states is within 3% of the converged one. The phonons' own mesh wasn't refined."]}, "run_times": {"this_property": ["PBEsol single point, 2 runs (8 atoms): 4 s (4×4×4 k-mesh) and 6 s (9×9×9 k-mesh) on 4 vCPUs (Intel Xeon).", "PBEsol relaxation (8 atoms, 7×7×7 k-mesh, 5 steps): 8 s on 4 vCPUs (Intel Xeon).", "PBEsol+SOC DFPT electron–phonon coupling with its ground state, Boltzmann resistivity and Eliashberg equations (8 atoms, 6×6×6 k-mesh, 2×2×2 q-mesh, 16×16×16 fine k- and q-mesh): 13 min on 60 vCPUs (Intel Xeon).", "Together these used 13 vCPU-hours."]}}